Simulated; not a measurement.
{"formula": "Ti2MnIr2AuGa2", "space_group": "Pmm2", "property": "magnetic moments under pressure", "method": {"name": "r²SCAN, from cells of slightly less and more volume with the shape and atoms relaxed, at 0 K", "program": "dft", "known_error": "In our tests of r²SCAN on three strongly magnetic metals, the net moment's fall with pressure was within 12% of the measured one in two of them, but three times too small in YFe₂, and in 29 crystals whose d ln m/d ln V was 1 or more, another meta-GGA found no magnetic order in half, and typically differed by a factor of two in the rest."}, "notes": ["The values leave out spin–orbit coupling.", "The remaining notes are on the crystal's structure and ground state.", "r²SCAN can give a metal moments that are too large, or that the real one lacks, and can choose the wrong order."], "structure": {"cell": {"a": 3.867, "b": 4.108, "c": 7.446}, "sites": [["Ti", "1a", 0, 0, 0], ["Ti", "1d", 0.5, 0.5, 0.492], ["Mn", "1b", 0, 0.5, 0.2498], ["Ir", "1b", 0, 0.5, 0.7698], ["Ir", "1c", 0.5, 0, 0.2302], ["Au", "1c", 0.5, 0, 0.7313], ["Ga", "1a", 0, 0, 0.4746], ["Ga", "1d", 0.5, 0.5, 0.0088]], "relaxed_in": "r²SCAN", "starting_structure": "a calculated one from the Open Quantum Materials Database"}, "values": {"log_moment_slope_with_log_volume": 2.17, "hydrostatic_bulk_modulus_GPa": 152}, "ground_state": {"method": "r²SCAN", "program": "dft", "energy_above_hull_meV_per_atom": 150, "magnetic_order": "antiferromagnetic"}, "notes_on_the_results": {"notes": ["With 2% less and more volume (steps of 0.02 in ln V), and the shape and atoms relaxed, in the same magnetic order, the pressure changes by +3.22 and −2.87 GPa, which is a bulk modulus of 152 GPa. Each 1% of volume changes a by −0.03%, b by 0.44% and c by 0.59%.", "The integral of the spin density's size, which is 0.56 μB per atom, changes by −4.43% when squeezed and by +4.26% when stretched, so d ln m/d ln V is 2.17.", "The remaining notes are on the crystal's structure and ground state.", "The crystal's relaxation began in space group P-4m2 with 8 atoms in the primitive cell, and didn't keep that symmetry."]}, "run_times": {"this_property": ["r²SCAN relaxation in a fixed cell, 8 runs (16 atoms, 396 k-points, spin-polarised): from 2.1 min (2 steps) to 5.3 min (4 steps) on 16 vCPUs (Intel Xeon), summing to 26 min."]}}